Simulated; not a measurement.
{"formula": "La6GeSb2Te3", "space_group": "C2/m", "property": "Bader charges", "method": {"name": "r²SCAN+rVV10, with Bader's analysis of the density", "program": "our DFT code", "known_error": "In our tests on over 100 crystals, our DFT code's and VASP's mean charges of an element differed by 0.01 e in the median, and by about 0.3 e at most, in perchlorates, where our DFT code's match a calculation with all the electrons."}, "notes": ["A Bader charge is not an oxidation state: in a salt it's usually smaller, and in an alloy it also counts how the atoms share the space.", "Our own script averages the atoms' charges, and gives any maximum of the density on a bond between two like atoms of a non-metal or metalloid to those atoms.", "Electrons between the atoms, as in an electride, count as an atom's unless the density has a maximum there.", "The values leave out spin–orbit coupling."], "structure": {"cell": {"a": 19.929, "b": 4.557, "c": 9.164, "beta": 103.42}, "sites": [["La", "4i", 0.1579, 0, 0.0833], ["La", "4i", 0.1678, 0, 0.579], ["La", "4i", 0.4995, 0, 0.7703], ["Ge", "2a", 0, 0, 0], ["Sb", "4i", 0.3336, 0, 0.6663], ["Te", "2c", 0, 0, 0.5], ["Te", "4i", 0.3307, 0, 0.1657]], "relaxed_in": "r²SCAN+rVV10", "starting_structure": "a calculated one from the Alexandria database"}, "values": {"mean_charges_e": {"La": 1.56, "Ge": -1.94, "Sb": -1.68, "Te": -1.36}, "mean_basin_volumes_Å3": {"La": 24.5, "Ge": 38.7, "Sb": 43.6, "Te": 43.9}}, "ground_state": {"method": "r²SCAN+rVV10", "program": "our DFT code", "energy_above_hull_meV_per_atom": 6, "magnetic_order": "none"}, "run_times": {"this_property": ["Our DFT code, r²SCAN+rVV10 single point with Bader charges (12 atoms, 240 k-points): 30 s on 16 vCPUs (AMD EPYC)."]}}